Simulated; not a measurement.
{"formula": "BaYCu2O5", "space_group": "P4/mmm", "property": "magnetic moments under pressure", "method": {"name": "r²SCAN, from cells of slightly less and more volume with the shape and atoms relaxed, at 0 K", "program": "dft", "known_error": "In our tests of r²SCAN on three strongly magnetic metals, the net moment's fall with pressure was within 12% of the measured one in two of them, but three times too small in YFe₂, and in 29 crystals whose d ln m/d ln V was 1 or more, another meta-GGA found no magnetic order in half, and typically differed by a factor of two in the rest."}, "notes": ["The remaining notes are on the crystal's structure and ground state.", "Without a U, r²SCAN can turn an insulating oxide or halide with moments into a metal.", "r²SCAN can give a metal moments that are too large, or that the real one lacks, and can choose the wrong order."], "caution": "The crystal's structure or ground state is in some doubt; see the notes after the results.", "values": {"log_moment_slope_with_log_volume": 0.63, "hydrostatic_bulk_modulus_GPa": 142}, "structure": {"cell": {"a": 3.86, "c": 7.473}, "sites": [["Ba", "1a", 0, 0, 0], ["Y", "1b", 0, 0, 0.5], ["Cu", "2h", 0.5, 0.5, 0.2682], ["O", "1c", 0.5, 0.5, 0], ["O", "4i", 0, 0.5, 0.3111]], "relaxed_in": "r²SCAN", "starting_structure": "a calculated one from the Alexandria database"}, "ground_state": {"method": "r²SCAN", "program": "dft", "energy_above_hull_meV_per_atom": 23, "magnetic_order": "antiferromagnetic"}, "notes_on_the_results": {"notes": ["With 2% less and more volume (steps of 0.02 in ln V), and the shape and atoms relaxed, in the same magnetic order, the pressure changes by +2.95 and −2.71 GPa, which is a bulk modulus of 142 GPa. Each 1% of volume changes a by 0.24% and c by 0.51%.", "The integral of the spin density's size, which is 0.23 μB per atom, changes by −1.30% when squeezed and by +1.21% when stretched, so d ln m/d ln V is 0.63.", "The remaining notes are on the crystal's structure and ground state.", "The Cu ions lie on a symmetry axis and, by a rough count from the net moment, may have their d level partly filled, and no run started from a Jahn–Teller distortion that alternates from ion to ion. So r²SCAN could have missed a gap that needs such a distortion, or an order of the orbitals or charges."]}, "run_times": {"this_property": ["r²SCAN relaxation in a fixed cell, 5 runs (18 atoms, 392 k-points, spin-polarised): from 24 s (1 step) to 42 s (4 steps) on 16 vCPUs (AMD EPYC), summing to 2.6 min."]}}